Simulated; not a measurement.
{"formula": "TaH", "space_group": "Cccm", "property": "plasma frequency and Fermi velocity", "method": {"name": "r²SCAN", "program": "The DFT code and BoltzTraP2 26.3.1", "known_error": "In our tests on 28 metals, its plasma frequencies missed the measured ones by 13% in the median and were mostly too high, most of all in the magnets Fe and FeSn, at 1.7 and 2.6 times the measured."}, "notes": ["BoltzTraP2 interpolated the bands from 798 irreducible k-points. The sums over the Fermi surface are at 300 K, without spin–orbit coupling. The plasma frequency is Drude's, unscreened. All electrons are taken to have one mean free path λ, which isn't calculated. Correlations that make electrons heavier are left out."], "structure": {"cell": {"a": 3.509, "b": 4.793, "c": 4.851}, "sites": [["Ta", "4e", 0.25, 0.25, 0], ["H", "4a", 0, 0, 0.25]], "relaxed_in": "r²SCAN", "starting_structure": "a calculated one from the Materials Cloud three-dimensional crystals database, as copied in the data set Massive Atomic Diversity"}, "values": {"plasma_frequency_eV": 5.8, "rms_fermi_velocity_1e5_m_per_s": 7.91, "resistivity_times_mean_free_path_1e-16_ohm_m2": 12.4, "lowest_plasma_frequency_eV": 5.27, "highest_plasma_frequency_eV": 6.14, "resistivity_times_mean_free_path_along_best_axis_1e-16_ohm_m2": 11.3, "resistivity_times_mean_free_path_along_worst_axis_1e-16_ohm_m2": 14.1}, "ground_state": {"method": "r²SCAN", "program": "dft", "energy_above_hull_meV_per_atom": 0, "magnetic_order": "none"}, "notes_on_the_results": {"notes": ["The plasma frequency is 6.14 eV along b, 5.94 along c and 5.27 along a, with a root mean square of 5.80.", "The resistivity times λ is 11.3 × 10⁻¹⁶ Ω m² along b, 12.1 along c and 14.1 along a, with a harmonic mean of 12.4."]}, "run_times": {"this_property": ["r²SCAN single point with band energies, 3 runs (4 atoms, 1,024 k-points): from 8 s (bands at 320 k-points) to 9 s (bands at 798 k-points) on 4 vCPUs (AMD EPYC), summing to 26 s.", "BoltzTraP2, band interpolation and Boltzmann transport, 2 runs (4 atoms, 3 bands): 5 s (294 irreducible k-points) and 8 s (798 irreducible k-points) on 4 vCPUs (AMD EPYC).", "Together these used 2.6 vCPU-minutes."]}}